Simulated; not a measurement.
{"property": "XPS core-level shifts at a defect", "host": "wurtzite AlN", "formula": "AlN", "space_group": "P6_3mc", "defect": "Ga on a site of Al next to Ge on a site of Al", "symbol": "Ga_Al–Ge_Al(-1)", "charge": -1, "series": ["Core-level shifts of Ga in wurtzite AlN", "Core-level shifts of Ge in wurtzite AlN", "Core-level shifts of the host's atoms around a guest on a site of Al next to Ge on a site of Al in wurtzite AlN"], "method": "Every value is calculated by DFT, and not measured, in the plane-wave PAW program VASP 6.6.1. The cell has 160 sites, on a lattice from r²SCAN in our DFT code, with one mean-value k-point, a cutoff of 410 eV, a finer grid for the density than usual and the PAW files Al_GW, Ga_d_GW, Ge_d_GW and N. The start is the lowest state of this charge in an earlier search of many sites, shapes and spins, in r²SCAN and HSE06. Its relaxation is in the meta-GGA r²SCAN, as a closed shell. That state's bonds, charges and core levels are used to choose at most three atoms, within 5.5 Å of the defect. On that structure, r²SCAN, the screened hybrid HSE06 and the GGA PBEsol give each one's binding energy as the difference of two total energies (ΔSCF), without and with a whole core hole. Its electron leaves the cell, the valence electrons relax, and the atoms and the other core electrons are held. The hole has no spin, and there is no spin–orbit coupling. Such an energy holds a constant of the PAW file, so only its shift is given, from a reference in the same supercell. Our own code aligns each cell with the perfect one by its far atoms' core levels, and takes out the potential of a charged defect's images, as Kumagai and Oba's point charges (Phys. Rev. B 89, 195205) in the crystal's calculated static permittivity. Bader charges are from critic2, with the smooth valence density summed in the whole density's basins, so they can differ from all-electron ones. The warm-ups start from neutral atoms' density, which in a charged cell draws a harmless warning from VASP's mixer (BRMIX).", "definitions": "A positive shift is to a higher binding energy. It's that between two peaks of one sample, with one Fermi level, in the limit of few defects. A defect that moves the Fermi level also moves all the peaks together, which isn't counted. A charged defect's own potential is counted, with no screening by free carriers or by a nearby defect of the other sign. The initial-state part is from the Kohn–Sham core level in the ground state, and the screening part is the rest, which is negative where the electrons screen the hole better than at the reference. The final state is the one that an SCF with a closed shell reached, and there are no satellites, widths or intensities. Few atoms lie beside a dilute defect, so a shift doesn't show that its peak could be seen. A small v is a vacancy.", "lab_check": "This method missed its lab check, whose mark was a mean miss of 25%. On 36 shifts of a host's atom with one or two known bonds changed, r²SCAN's mean miss was 0.63 eV, or 56% of the measured shifts' mean size (59% in HSE06 and 52% in PBEsol). Of the 34 that were measured at 0.3 eV or more, it gave 33 the right sign and 1 almost no shift, but it gave the smaller shift of Si–H in silicon the wrong sign. All are lines of O, C, Si, Ge or As, so no metal's line was checked, and none was measured at a lone defect in a bulk crystal. They are of the same bond at a surface, at an interface or in a film, where its strain, screening and charge differ. Our shift was too large in 13 of the 14 where our defect was charged (mostly O–H), and too small in 15 of the 22 where it was neutral. On 6 shifts between two forms of a guest, mostly in heavily doped or implanted samples, r²SCAN's mean miss was 2.55 eV (89%), with every sign right. Most of that miss is from two shifts in SiO₂ between forms of opposite charge, which it made about 2.5 times too large.", "known_error": "In our tests in r²SCAN, a cell about twice as large moved 35 shifts at 16 charged defects by a mean 0.02 eV (1.5% of their mean size) and at most 0.08, and 12 shifts at 6 neutral ones by a mean 0.04 eV (6%) and at most 0.15, at a deep defect in silicon. A cutoff of 600 eV with harder PAW files for the light elements moved 20 shifts by a mean 0.01 eV (0.7%). Like atoms' core levels in the perfect cells differ by up to 0.04 eV, and mostly by under 0.01, so a shift of under 0.1 eV means little. Searching 61 defects again, with three times the random moves, found a lower state at 7 of their 183 stable charges (4%).", "lines": [{"line": "Ga 2p", "atom": "Ga1", "which": "the defect's own Ga", "neighbours_in_r²SCAN": "4 N at 1.94 to 1.96 Å", "Bader_charge_in_r²SCAN_e": 1.6, "against": "the line of Ga_Al(0) in the same crystal", "shift_eV": {"r²SCAN": -0.35, "HSE06": -0.34, "PBEsol": -0.35}, "agreement_between_methods": "The three methods agree on the sign. They span 0.01 eV, or 3% of their mean size.", "parts_in_r²SCAN_eV": {"initial_state": -0.32, "screening": -0.03}, "alignment_and_images_included_in_r²SCAN_eV": -0.37, "reference_sites_in_r²SCAN": [{"neighbours": "4 N at 1.94 to 1.95 Å", "Bader_charge_e": 1.6}]}, {"line": "Ge 2p", "atom": "Ge2", "which": "the defect's own Ge", "neighbours_in_r²SCAN": "3 N at 2.01 to 2.02 Å", "Bader_charge_in_r²SCAN_e": 1.0, "against": "the line of Ge_Al(+1) in the same crystal", "shift_eV": {"r²SCAN": -2.63, "HSE06": -2.6, "PBEsol": -2.49}, "agreement_between_methods": "The three methods agree on the sign. They span 0.14 eV, or 5% of their mean size.", "parts_in_r²SCAN_eV": {"initial_state": -2.42, "screening": -0.21}, "alignment_and_images_included_in_r²SCAN_eV": -0.77, "reference_sites_in_r²SCAN": [{"neighbours": "4 N at 1.87 to 1.88 Å", "Bader_charge_e": 2.03}]}, {"line": "N 1s", "atom": "N3", "which": "the N whose bonds the defect changes most, or one of several such, which is on or near a site of its own, 1.9 Å from the nearest part of the defect", "neighbours_in_r²SCAN": "2 Al at 1.85 to 1.87 Å, 1 Ga at 1.94 Å and 1 Ge at 2.01 Å", "Bader_charge_in_r²SCAN_e": -2.0, "against": "the line of N in the perfect crystal", "shift_eV": {"r²SCAN": -0.61, "HSE06": -0.6, "PBEsol": -0.57}, "agreement_between_methods": "The three methods agree on the sign. They span 0.04 eV, or 7% of their mean size.", "parts_in_r²SCAN_eV": {"initial_state": -0.09, "screening": -0.52}, "alignment_and_images_included_in_r²SCAN_eV": -0.37, "reference_sites_in_r²SCAN": [{"neighbours": "4 Al at 1.89 to 1.90 Å", "Bader_charge_e": -2.41}]}], "structure_in_r²SCAN": {"shape": "One Ga lies on a 4-fold site of Al, with 4 N at 1.94 to 1.96 Å. One Ge lies on a 4-fold site of Al, with 3 N at 2.01 to 2.02 Å. Those two atoms are 3.09 Å apart. Of the host's other atoms, these have drawn together: Al–N from 3.08 to 1.98 Å.", "largest_force_eV_per_Å": 0.02, "triplet_above_the_closed_shell_at_this_structure_and_k_point_eV": 2.33, "nearest_and_most_shifted_atoms": {"columns": "atom, x, y and z (Å from the defect's middle), Bader charge (e), and initial-state shift (eV; Al 2p, Ga 2p, Ge 2p and N 1s) from its own site in the perfect crystal, or for one of the defect's own atoms from its reference", "rows": ["Ga1 1.545 -0.005 -0.036 +1.60 -0.32", "Ge2 -1.544 0.005 0.037 +1.00 -2.42", "N3 0.024 -0.951 -0.775 -2.00 -0.09", "N4 1.549 1.840 -0.651 -2.21 -0.14", "N5 3.157 -0.911 -0.655 -2.22 -0.12", "N6 1.546 -0.005 1.920 -2.22 -0.10", "N7 -3.152 -0.924 -0.749 -2.21 -0.28", "N8 -1.544 1.867 -0.753 -2.20 -0.31", "N9 -1.546 0.005 2.753 -2.39 -1.92", "Al10 3.120 -0.890 2.458 +2.41 -0.27", "Al11 1.547 1.798 2.465 +2.41 -0.29", "Al12 1.554 1.795 -2.543 +2.41 -0.36", "Al13 0.004 -2.680 -0.050 +2.41 -0.31", "Al14 -4.634 -0.003 -0.045 +2.41 -0.28", "Al15 3.113 -0.890 -2.549 +2.41 -0.29", "Al16 -3.093 -2.670 -0.048 +2.41 -0.28", "Al17 -3.113 -0.900 2.582 +2.41 -0.64", "Al18 -1.543 1.815 2.585 +2.41 -0.66", "Al19 0.018 -0.904 2.594 +2.41 -0.69", "Al20 -1.546 0.005 4.733 +2.43 -0.62", "N21 0.125 -0.963 4.492 -2.41 -0.97", "N22 -3.218 -0.961 4.483 -2.41 -0.94", "N23 -1.543 1.939 4.487 -2.41 -0.96"]}, "references": {"Ga_Al(0)": "One Ga lies on a 4-fold site of Al, with 4 N at 1.94 to 1.95 Å.", "Ge_Al(+1)": "One Ge lies on a 4-fold site of Al, with 4 N at 1.87 to 1.88 Å."}, "primitive_cell_Å": ["3.1071 0.0000 0.0000", "-1.5536 2.6908 0.0000", "0.0000 0.0000 4.9789"], "supercell_matrix": [[-4, 0, 0], [1, -2, 2], [2, 5, 0]], "nearest_image_Å": 12.4}, "run_times": ["r²SCAN relaxation in VASP, with core levels and a triplet's single point, 3 runs (160 atoms): 377 to 936 s each on 16 vCPUs (AMD EPYC).", "r²SCAN relaxation of the perfect cell in VASP, with core levels (160 atoms): 212 s on 16 vCPUs (AMD EPYC).", "r²SCAN single point in VASP, and its Bader charges in critic2, 4 runs (160 atoms): 374 to 478 s each on 16 vCPUs (AMD EPYC, Intel Xeon).", "r²SCAN single points without a core hole and with each, in VASP, from a semilocal warm-up, 4 runs (160 atoms): 349 to 792 s each on 16 vCPUs (AMD EPYC, Intel Xeon).", "HSE06 single point without a core hole, in VASP, from a semilocal warm-up, 4 runs (160 atoms): 625 to 840 s each on 16 vCPUs (AMD EPYC, Intel Xeon).", "HSE06 single point with a core hole, in VASP, from a semilocal warm-up, 6 runs (160 atoms): 332 to 823 s each on 16 vCPUs (AMD EPYC, Intel Xeon).", "PBEsol single points without a core hole and with each, in VASP, from a semilocal warm-up, 4 runs (160 atoms): 110 to 480 s each on 16 vCPUs (AMD EPYC).", "PBEsol single point without a core hole, in VASP, from a semilocal warm-up (160 atoms): 184 s on 16 vCPUs (AMD EPYC)."]}